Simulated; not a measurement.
{"formula": "NiF3", "space_group": "P2/m", "property": "relaxed structure and formation energy", "method": {"name": "r²SCAN+U+rVV10 (U = 2.4 eV on Ni)", "program": "dft", "known_error": "On oxides and halides with a U in our tests, it missed measured formation enthalpies by 0.03 eV per atom and volumes by 2% on average; but in 131 F-rich crystals, r²SCAN+rVV10, mostly without a U, made every volume smaller than the measured one, by 6% on average. Its competing phases and elements may have used any of our builds. Put on one zero, their energies agreed within 0.13 meV per atom in nine of ten, but about one magnetic run in fifty ended in another state."}, "notes": ["The hull is built from a list of measured and predicted phases of these elements, in the same method. Most of those were relaxed by a learned potential and then loosely by DFT, which in a few left the potential's cell as it was.", "The energies of the metals with a U, and of O₂, F₂ and Cl₂, each have a shift that is fitted to measured formation enthalpies.", "In our tests on fluorides of Cr and Co, the method favoured the metal's higher valence by about 0.2 eV per metal atom, which bears on the energy above the hull.", "A label such as Ni1 counts that element's sites, in the structure's order.", "The formation energy is relative to Ni's fitted energy and F₂'s fitted energy.", "In our tests on five chlorides and bromides, the gap in r²SCAN with a U was up to 1.5 eV too narrow. We have tested no fluoride, whose gap may be several eV too narrow.", "r²SCAN+U+rVV10 can choose the wrong magnetic order, or give one to a crystal that really has none."], "caution": "Some of these results are doubtful; see the notes after them.", "values": {"formation_energy_eV_per_atom": -1.642, "energy_above_hull_meV_per_atom": 202, "band_gap_eV": 3.37, "gap_is_direct": false, "least_direct_gap_eV": 3.48, "density_g_per_cm3": 3.64, "volume_Å3_per_atom": 13.19, "magnetic_order": "ferromagnetic", "kind_of_order_is_decided_in_this_method": false, "net_moment_μB_per_formula_unit": 2.0, "dimensions_of_bonding": 2, "is_polar": false, "nearest_neighbours_Å": {"F–F": 1.4, "Ni–F": 2.0}, "neighbours": {"Ni1": "6 F (4 at 2.01 and 2 at 2.02 Å) [NiF₆ octahedron, angles 81 to 99°]", "Ni2": "6 F (2 at 2.00 and 4 at 2.02 Å) [NiF₆ octahedron, angles 82 to 98°]", "F1": "1 F at 1.40 Å", "F2": "3 Ni at 2.02 Å", "F3": "3 Ni (1 at 2.00 and 2 at 2.01 Å)"}, "shortest_distances_of_other_pairs_Å": {"Ni–Ni": 3.05}, "lowest_mixture_of_other_formulas": [{"formula": "Ni2F7", "space_group": "P2_1", "share_of_atoms": 0.75, "formation_energy_eV_per_atom": -1.561, "structure_is_by_analogy": true}, {"formula": "NiF2", "space_group": "P4_2/mnm", "share_of_atoms": 0.25, "formation_energy_eV_per_atom": -2.294, "structure_is_from": "the Materials Project"}], "energy_above_that_mixture_meV_per_atom": 102}, "structure": {"cell": {"a": 5.281, "b": 3.059, "c": 6.763, "beta": 104.98}, "sites": [["Ni", "1a", 0, 0, 0], ["Ni", "1e", 0.5, 0.5, 0], ["F", "2m", 0.1318, 0, 0.4983], ["F", "2m", 0.3841, 0, 0.1512], ["F", "2n", 0.1184, 0.5, 0.8528]], "relaxed_in": "r²SCAN+U+rVV10 (U = 2.4 eV on Ni)", "before_relaxation": {"source": "a calculated one from the Materials Project", "space_group": "P-1", "cell": {"a": 3.218, "b": 5.29, "c": 7.676, "alpha": 107.77, "beta": 98.93, "gamma": 90.36}, "sites": [["Ni", "1a", 0, 0, 0], ["Ni", "1e", 0.5, 0.5, 0], ["F", "2i", 0.0497, 0.3954, 0.1354], ["F", "2i", 0.2718, 0.985, 0.4671], ["F", "2i", 0.4458, 0.106, 0.868]]}}, "notes_on_the_results": {"notes": ["DFT reaches this structure both by itself and after a learned potential has taken the relaxation's first steps. No distortion of lower symmetry was looked for, except any that an order of spins or orbitals brings, so the crystal may be unstable against one.", "The crystal's relaxation began in space group P-1 with 8 atoms in the primitive cell, and ended within 0.03 Å of the higher symmetry of space group P2/m.", "Through its 6 F, each Ni shares edges with 6 Ni.", "The strongest bonds, judged by their lengths, form layers and separate F₂ groups, and the shortest contact between those is F–F at 2.85 Å.", "The crystal lies 202 meV per atom above another structure of this formula, one from the Materials Project in space group R-3. That structure has a formation energy of −1.844 eV per atom and 10.4 Å³ per atom, and is listed with 8 atoms in its primitive cell. On its own mesh of k-points, that structure's gap is 1.4 eV in r²SCAN+U+rVV10 (a full calculation may find another magnetic order, and a gap that differs by about 1 eV). The Materials Project or the COD lists a sample in that space group.", "The magnetic order is undecided, since the lowest states are too close to rank with confidence.", "Occupations of the d shells' natural orbitals, out of 1 for each spin, with U = 2.4 eV on Ni: Ni2, majority 1.00 × 5 and minority 1.00 × 3, 0.11, 0.10; Ni1, majority 1.00 × 5 and minority 1.00 × 3, 0.11, 0.10.", "The band gap runs from the top of the valence bands at Γ in the majority spin to the bottom of the conduction bands at the zone-boundary point k = (0.5, 0, 0) in the other. The least direct gap within one spin lies at a point near k = (0.39, 0, −0.04). Here k is in the reciprocal axes of the conventional cell."]}, "run_times": {"relaxation_and_ground_state": ["The learned potential PET-OMat, first guess at the structure, which DFT may not use (8 atoms): 9 s on 4 vCPUs (AMD EPYC).", "r²SCAN+U+rVV10 single point, 11 runs (8 atoms): from 9 s (90 k-points, light settings) to 29 s (90 k-points, spin-polarised) on 4 vCPUs (Intel Xeon), summing to 3.0 min.", "r²SCAN+U+rVV10 single point, 18 runs (spin-polarised, light settings): from 5 s (32 atoms, 24 k-points) to 22 s (16 atoms, 120 k-points) on 16 vCPUs, summing to 3.1 min.", "r²SCAN+U+rVV10 relaxation, 9 runs (spin-polarised): from 6 s (8 atoms, 90 k-points, 2 steps) to 64 s (32 atoms, 96 k-points, 2 steps) on 16 vCPUs (Intel Xeon), summing to 4.4 min.", "r²SCAN+U+rVV10 single point with band energies, 3 runs (8 atoms, 384 k-points, spin-polarised): from 13 s (bands at 30 k-points) to 17 s (bands at 294 k-points) on 16 vCPUs (Intel Xeon), summing to 44 s.", "Together these used 2.4 vCPU-hours."]}}